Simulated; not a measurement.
{"formula": "Hf2ZrZnN", "space_group": "Cmcm", "property": "orbital make-up of the electronic states", "method": {"name": "r²SCAN, with Löwdin's projections of the states", "program": "our DFT code", "known_error": "In our tests on 61 crystals, our DFT code and VASP agreed within 0.05 eV on a centre and 1 point on a share nine times in ten, but another choice of orbitals often changes a share by 10 to 60% of itself, and typically moves a centre by 0.1 eV, or by 0.3 for an early metal's d and 0.7 for a metal's p."}, "notes": ["Our DFT code projects the states on free atoms' orbitals, made orthogonal by Löwdin's method, and our own script averages over energy, so counts and shares are approximate.", "A shell's centre is the mean energy of the middle 80% of its filled states, over all its element's atoms, and its marks are the means around their 10% and 90% points. Its count includes its share of the bonds, so a formally empty shell has one too.", "What a shell has below the lowest energy that is counted, as in the 2s bands of N, O and F, is left out, so its count can be short.", "In our tests against measurement (in arXiv:1505.05245 and arXiv:2007.11150), r²SCAN put the d states of Zn and Cd 1.6 to 3.2 eV too high.", "Energies are from the Fermi level, and states are counted down to −12 eV, or −17 for Zn 3d. A shell may have gaps between its marks, so its centre is a mean and needn't be a level. Weight in a distant band can pull a mark far out, and the centre too.", "Densities of states are of both spins, and are converged to about 5%, except beside narrow peaks and in dips. Those at the Fermi level are averaged over about 0.1 eV, so beside a steep edge they take in its tail.", "The rest of the states lies in shells that aren't named, such as most elements' outer s, or in no orbital, as between the atoms. Most metals' empty p shells aren't projected on, so their neighbours' counts and shares take in part of that weight.", "These states are calculated without spin–orbit coupling, which would split Hf 5d."], "structure": {"cell": {"a": 3.325, "b": 11.238, "c": 8.856}, "sites": [["Hf", "8f", 0, 0.3716, 0.0463], ["Zr", "4c", 0, 0.049, 0.25], ["Zn", "4c", 0, 0.7488, 0.25], ["N", "4a", 0, 0, 0]], "relaxed_in": "r²SCAN", "starting_structure": "a calculated one, made by putting other elements into a structure from the Materials Project or the Crystallography Open Database and relaxing it with the learned potential PET-OMat"}, "values": {"filled_shells": {"Hf 5d": {"electrons_per_atom": 3.0, "centre_eV": -2.18, "lower_mark_eV": -5.8, "upper_mark_eV": -0.4}, "Zr 4d": {"electrons_per_atom": 3.0, "centre_eV": -2.07, "lower_mark_eV": -5.7, "upper_mark_eV": -0.4}, "Zn 3d": {"electrons_per_atom": 9.9, "centre_eV": -7.28, "lower_mark_eV": -7.4, "upper_mark_eV": -7.2}, "N 2p": {"electrons_per_atom": 4.1, "centre_eV": -5.2, "lower_mark_eV": -6.3, "upper_mark_eV": -3.5}}, "states_at_the_fermi_level_per_eV_per_atom": 0.68, "mean_states_per_eV_per_atom_in_ranges_from_the_fermi_level": {"−1.5 to 0 eV": 0.67, "−0.3 to 0 eV": 0.56, "0 to 0.3 eV": 0.59, "0 to 1.5 eV": 0.48}, "shares_at_the_fermi_level_percent": {"Hf 5d": 60, "Zr 4d": 21, "N 2p": 1, "Zn 3d": 1, "the rest": 16}, "states_at_the_fermi_level_per_eV_per_atom_of_its_element": {"Hf 5d": 1.02, "Zr 4d": 0.72, "Zn 3d": 0.035, "N 2p": 0.046}}, "ground_state": {"method": "r²SCAN", "program": "our DFT code", "energy_above_hull_meV_per_atom": 3, "magnetic_order": "none"}, "notes_on_the_results": {"notes": ["Within 1.5 eV of the Fermi level the density of states, per eV and atom and averaged over about 0.1 eV, is highest (0.88) at −1.10 eV. It stays above half of that from −2.53 to +0.47 eV, which reaches beyond those 1.5 eV. Within 1.5 eV of the Fermi level it is lowest (0.38) at +1.45 eV."]}, "run_times": {"this_property": ["Our DFT code, r²SCAN single point with density of states (10 atoms, 484 k-points, 3,528-point k-mesh for the density of states): 51 s on 16 vCPUs (AMD EPYC)."]}}